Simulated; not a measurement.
{"formula": "BP", "space_group": "F-43m", "property": "the elastic constants, and the bulk, shear and Young's moduli", "method": {"name": "small strains, starting from the crystal as relaxed in PBE+D3", "program": "our DFT code", "run_in": "PBE+D3", "as_run": ["Our DFT code strained the relaxed crystal, in PBE+D3."], "in_general": "The cell is strained slightly along each independent direction, its atoms are relaxed, and the elastic constants are read from the stresses, in the ground state's own method and magnetic order. The moduli are Hill's means for a dense polycrystal at 0 K. They say how a perfect crystal gives at first, and nothing of when it yields or breaks. Our DFT code, VASP or ABINIT gives the forces and stresses, and our own scripts fit the constants to them. Outside our DFT code they also relax the atoms, and they correct VASP's stress for its cutoff."}, "notes": ["Our DFT code strained the relaxed crystal, in PBE+D3."], "values": {"bulk_modulus_in_GPa": 170, "shear_modulus_in_GPa": 168, "Young's_modulus_in_GPa": 380}, "structure": {"cell": {"a": 4.508}, "sites": [["B", "4a", 0, 0, 0], ["P", "4c", 0.25, 0.25, 0.25]], "relaxed_in": "PBE+D3", "starting_structure": "a measured one from the Crystallography Open Database"}, "notes_on_the_results": {"notes": ["Elastic constants in GPa (atoms relaxed under strains of about 1%): C₁₁ = 351, C₁₂ = 79.7, C₄₄ = 194.", "A polycrystal, by Hill's mean: bulk modulus 170 GPa, shear modulus 168 GPa, Young's modulus 380 GPa, Poisson's ratio 0.13."]}, "run_times": {"this_calculation": ["Our DFT code, PBE+D3 relaxation in a fixed cell for the elastic constants, 2 runs (2 atoms, 9×9×9 k-mesh, 3 steps): 2 to 3 s each on 4 vCPUs (Intel Xeon)."]}}